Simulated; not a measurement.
{"formula": "CaYAuTe3", "space_group": "C2/m", "property": "Bader charges", "method": {"name": "r²SCAN+rVV10, with Bader's analysis of the density", "program": "our DFT code", "known_error": "In our tests on over 100 crystals, our DFT code's and VASP's mean charges of an element differed by 0.01 e in the median, and by about 0.3 e at most, in perchlorates, where our DFT code's match a calculation with all the electrons."}, "notes": ["Sites are numbered by element in the order of the structure's list, and are given only where an element's atoms differ by 0.05 e or more.", "A Bader charge is not an oxidation state: in a salt it's usually smaller, and in an alloy it also counts how the atoms share the space.", "Our own script averages the atoms' charges, and gives any maximum of the density on a bond between two like atoms of a non-metal or metalloid to those atoms.", "Electrons between the atoms, as in an electride, count as an atom's unless the density has a maximum there.", "The values leave out spin–orbit coupling."], "caution": "The crystal's structure or ground state is in some doubt; see the notes after the results.", "values": {"mean_charges_e": {"Ca": 1.48, "Y": 1.85, "Au": -0.42, "Te": -0.97}, "charges_of_unlike_sites_e": {"Te1": -0.46, "Te2": -0.97, "Te3": -0.9, "Te4": -1.31}, "mean_basin_volumes_Å3": {"Ca": 15.1, "Y": 16.1, "Au": 27.1, "Te": 39.7}}, "structure": {"cell": {"a": 19.952, "b": 4.228, "c": 8.573, "beta": 101.13}, "sites": [["Ca", "4i", 0.1183, 0, 0.5715], ["Y", "4i", 0.1608, 0, 0.0915], ["Au", "4i", 0.446, 0, 0.7869], ["Te", "2a", 0, 0, 0], ["Te", "2d", 0, 0.5, 0.5], ["Te", "4i", 0.3138, 0, 0.6417], ["Te", "4i", 0.3232, 0, 0.1544]], "relaxed_in": "r²SCAN+rVV10", "starting_structure": "a calculated one from the Open Quantum Materials Database"}, "ground_state": {"method": "r²SCAN+rVV10", "program": "our DFT code", "energy_above_hull_meV_per_atom": 79, "magnetic_order": "none"}, "notes_on_the_results": {"notes": ["The remaining notes are on the crystal's structure and ground state.", "The ground state's bands, in r²SCAN+rVV10, touch or overlap only slightly, and that functional can close a real gap."]}, "run_times": {"this_property": ["Our DFT code, r²SCAN+rVV10 single point with Bader charges (12 atoms, 288 k-points): 25 s on 16 vCPUs (Intel Xeon)."]}}